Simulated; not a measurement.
{"formula": "CuNiCr2O8", "space_group": "C2/m", "property": "phonon spectrum", "method": {"name": "harmonic phonons by finite displacements in r²SCAN+U", "program": "Our DFT code for the forces and phonopy 4.13 for the interpolation, with our own scripts for the force constants and sums", "known_error": "In our tests of r²SCAN, 11 of 136 crystals with a measured structure had an imaginary mode, and in 7 crystals whose lowest mode was at 20i to 73i cm⁻¹, VASP's lay within 9 cm⁻¹ of it."}, "notes": ["The force constants are from frozen waves at 6 distinct wavevectors, on a superlattice that is at least 9 Å across.", "The LO–TO splitting is from Born charges and ε∞ found by perturbation theory in our DFT code with PBEsol+U, on the crystal as relaxed in PBEsol+U, with a U of 2.8 eV on Cr, 7 eV on Cu and 6.2 eV on Ni, so the longitudinal modes and the highest frequency are less sure than the rest.", "The optical frequencies at Γ are without the shift of the longitudinal modes.", "The zone's boundary is listed only where a wave doubles the cell.", "The dispersion's lines are in the reciprocal axes of the conventional cell, and run from Γ up to the wave that doubles the primitive cell. A point with * is interpolated, which is least sure for the lowest branches, and can make a real mode imaginary. At ζ = 0 the longitudinal modes have their shift for that direction. On a superlattice under 10 Å across, a low mode with * can be off by half or more, as one was in our test of HfVGe.", "A negative frequency is an imaginary one.", "Wavevectors q are in the reciprocal axes of the conventional cell.", "The remaining notes are on the crystal's structure and ground state.", "r²SCAN binds monovalent Cu in oxides too weakly against divalent Cu and the metal, by about 0.1 eV for each Cu atom in our test against measurement. So it makes Cu₂O unstable against CuO and Cu, though the real one is stable.", "r²SCAN+U can choose the wrong magnetic order, or give one to a crystal that really has none."], "caution": "Some of these results are doubtful; see the notes after them.", "structure": {"cell": {"a": 8.11, "b": 5.484, "c": 6.305, "beta": 92.02}, "sites": [["Cu", "2a", 0, 0, 0], ["Ni", "2c", 0, 0, 0.5], ["Cr", "4i", 0.3539, 0, 0.2566], ["O", "4i", 0.2321, 0, 0.0447], ["O", "4i", 0.2439, 0, 0.4636], ["O", "8j", 0.0282, 0.2486, 0.7424]], "relaxed_in": "r²SCAN+U (U = 2.4 eV on Ni and 1 eV on Cr)", "starting_structure": "a calculated one, made by putting other elements into a structure from the Materials Project or the Crystallography Open Database and relaxing it with the learned potential PET-OMat"}, "values": {"has_imaginary_modes": true, "most_imaginary_frequency_cm-1": -116, "most_imaginary_at": "q = (1, 0, 0)", "highest_frequency_cm-1": 1014, "optical_frequencies_at_gamma_cm-1": [-93, 139, 153, 157, 171, 191, 196, 202, 227, 230, 240, 253, 295, 334, 347, 361, 379, 381, 396, 398, 400, 406, 426, 429, 456, 736, 809, 838, 843, 901, 931, 963, 976], "highest_longitudinal_frequency_at_gamma_cm-1": 1014, "frequencies_at_zone_boundary_cm-1": {"q = (1, 0, 0)": [-116, 103, 105, 130, 148, 162, 168, 179, 185, 202, 215, 224, 227, 228, 259, 264, 268, 329, 336, 350, 377, 387, 390, 417, 424, 426, 467, 476, 748, 822, 860, 860, 913, 946, 978, 998], "q = (0, 0, 1/2)": [-105, 89, 92, 95, 117, 117, 173, 179, 189, 192, 206, 224, 247, 251, 260, 265, 347, 350, 356, 367, 380, 388, 395, 406, 415, 417, 441, 458, 746, 801, 838, 841, 928, 928, 979, 994], "q = (1, 0, 1/2)": [-62, 103, 139, 143, 144, 159, 166, 166, 173, 194, 210, 214, 227, 230, 237, 254, 304, 314, 355, 361, 381, 397, 397, 398, 408, 426, 460, 472, 756, 814, 857, 862, 920, 951, 982, 983], "q = (1/2, 1/2, 0)": [89, 92, 105, 124, 159, 161, 172, 176, 204, 206, 223, 224, 249, 250, 260, 265, 286, 338, 349, 365, 381, 391, 392, 398, 415, 430, 436, 473, 794, 821, 844, 886, 911, 943, 968, 980], "q = (1/2, 1/2, 1/2)": [98, 103, 119, 122, 139, 163, 179, 194, 199, 208, 226, 232, 240, 245, 263, 267, 286, 322, 361, 369, 380, 384, 397, 400, 415, 415, 445, 469, 797, 817, 858, 865, 910, 941, 968, 984]}, "dispersion_cm-1": {"(ζ, 0, 0)": {"ζ = 0": [-93, 0, 0, 0, 139, 153, 158, 171, 191, 196, 202, 227, 240, 241, 253, 304, 334, 347, 361, 379, 381, 396, 398, 400, 406, 429, 432, 464, 736, 809, 843, 862, 924, 931, 976, 1009], "ζ = 1/2*": [-106, 68, 70, 97, 133, 152, 161, 183, 192, 202, 209, 214, 232, 233, 260, 280, 303, 340, 347, 365, 385, 388, 405, 406, 414, 427, 445, 475, 743, 815, 848, 865, 919, 939, 976, 1003], "ζ = 1": [-116, 103, 105, 130, 148, 162, 168, 179, 185, 202, 215, 224, 227, 228, 259, 264, 268, 329, 336, 350, 377, 387, 390, 417, 424, 426, 467, 476, 748, 822, 860, 860, 913, 946, 978, 998]}, "(0, ζ, 0)": {"ζ = 0": [-93, 0, 0, 0, 148, 153, 157, 171, 191, 199, 202, 227, 230, 243, 292, 295, 334, 347, 361, 379, 381, 396, 398, 400, 406, 426, 429, 456, 736, 838, 843, 901, 931, 932, 963, 976], "ζ = 1/2*": [69, 108, 118, 120, 154, 155, 167, 183, 198, 208, 219, 241, 246, 260, 263, 277, 292, 293, 353, 373, 380, 381, 394, 409, 417, 418, 457, 459, 808, 816, 843, 896, 902, 944, 964, 978], "ζ = 1": [-116, 103, 105, 130, 148, 162, 168, 179, 185, 202, 215, 224, 227, 228, 259, 264, 268, 329, 336, 350, 377, 387, 390, 417, 424, 426, 467, 476, 748, 822, 860, 860, 913, 946, 978, 998]}, "(0, 0, ζ)": {"ζ = 0": [-93, 0, 0, 0, 139, 153, 157, 171, 196, 202, 206, 227, 230, 240, 253, 295, 334, 361, 368, 379, 381, 396, 399, 400, 406, 429, 429, 456, 736, 809, 838, 843, 931, 931, 976, 995], "ζ = 1/4*": [-101, 47, 63, 72, 133, 146, 147, 175, 193, 206, 214, 217, 231, 245, 260, 282, 341, 353, 364, 379, 381, 388, 393, 406, 410, 422, 437, 457, 741, 806, 838, 842, 929, 929, 977, 995], "ζ = 1/2": [-105, 89, 92, 95, 117, 117, 173, 179, 189, 192, 206, 224, 247, 251, 260, 265, 347, 350, 356, 367, 380, 388, 395, 406, 415, 417, 441, 458, 746, 801, 838, 841, 928, 928, 979, 994]}}, "density_of_states": {"bin_width_cm-1": 100, "percent_of_modes": [4, 20, 21, 18, 14, 0, 0, 3, 9, 11, 0], "percent_imaginary": 1.0}, "mean_frequency_cm-1": null, "zero_point_energy_meV_per_atom": null, "vibrational_entropy_J_per_K_mol_atoms": null, "isochoric_heat_capacity_J_per_K_mol_atoms": null}, "ground_state": {"method": "r²SCAN+U", "program": "our DFT code", "energy_above_hull_meV_per_atom": 2, "magnetic_order": "antiferromagnetic", "kind_of_order_is_decided_in_this_method": false}, "notes_on_the_results": {"notes": ["There are imaginary modes at 4 of the 6 wavevectors that were calculated. The lowest calculated mode is 116i cm⁻¹ at the zone-boundary point q = (1, 0, 0). It has 79% of its kinetic energy on O and 21% on Cr. O moves furthest. So the crystal would distort at 0 K, unless zero-point motion prevents it. Heat can make such a structure stable, which harmonic phonons can't show.", "The sums over the modes don't count as values, since they need every mode to be real. With every imaginary mode, which is 1.0% of all, taken as a real one of the same size, the sums over the zone give a mean frequency of 407 cm⁻¹, a zero-point energy of 75.8 meV per atom, and at 298 K an entropy of 18.6 and a heat capacity of 18.0 J/(K·mol of atoms). The lowest gap in the spectrum runs from 478 to 736 cm⁻¹.", "The forces are those of its calculated antiferromagnetic order at 0 K.", "The remaining notes are on the crystal's structure and ground state.", "The magnetic order is undecided, since the lowest states are too close to rank with confidence.", "The gap depends on the order: in r²SCAN+U and on the same k-points, another state, with a net moment of 1.0 μB per formula unit, has a gap that is 0.10 eV narrower.", "The crystal has moments on Cu, which has no U, and in our tests on such compounds the gap in r²SCAN+U was typically a third of HSE06's."]}, "run_times": {"this_property": ["Our DFT code, r²SCAN+U single point, 101 runs (spin-polarised): from 36 s to 2.6 min (both of those: 24 atoms, 192 k-points) on 16 vCPUs (AMD EPYC), summing to 3.1 h.", "Our DFT code, PBEsol+U single point, 4 runs (24 atoms, spin-polarised): from 11 s (24 k-points, light settings) to 18 s (36 k-points) on 4 vCPUs (AMD EPYC), summing to 55 s.", "Our DFT code, PBEsol+U single point (24 atoms, 144 k-points, spin-polarised): 15 s on 16 vCPUs (AMD EPYC).", "Our DFT code, PBEsol+U search for the lowest filling of the orbitals, 2 runs (24 atoms, 12 k-points, spin-polarised, light settings): 11 to 59 s each on 4 vCPUs (AMD EPYC).", "Our DFT code, PBEsol+U relaxation (24 atoms, 36 k-points, spin-polarised, 6 steps): 14 s on 16 vCPUs (AMD EPYC).", "Our DFT code, PBEsol+U single point with band energies, 3 runs (24 atoms, 144 k-points, spin-polarised): from 18 s (bands at 20 k-points) to 24 s (bands at 97 k-points) on 16 vCPUs (AMD EPYC), summing to 61 s.", "Our DFT code, PBEsol+U DFPT permittivity and Born charges with their ground state (24 atoms, 72 k-points, further k-points of its own for the field's response, spin-polarised): 61 s on 16 vCPUs (AMD EPYC).", "phonopy, phonon spectrum and thermal properties from given force constants (12 atoms): 4 s on 4 vCPUs (AMD EPYC).", "phonopy, phonon density of states from given force constants (12 atoms): 3 s on 4 vCPUs (AMD EPYC).", "phonopy, phonon dispersion from given force constants (12 atoms): 2 s on 4 vCPUs (AMD EPYC).", "Together these used 50 vCPU-hours."]}}